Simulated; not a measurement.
{"material": "amorphous Ni₆₂Zr₂₅Si₁₃", "family": "amorphous metals", "design": {"base": "Ni", "second": "Zr", "second_percent": 25, "third": "Si", "third_percent": 13, "fourth": null, "fourth_percent": 0}, "nominal_atomic_percent": {"Ni": 62.0, "Si": 13.0, "Zr": 25.0}, "method": "One cell of this glass, which learned potentials quenched from the melt and DFT then relaxed. One cell's values scatter about the glass's. So fast a quench leaves more disorder than a real glass has, and the composition may really crystallise or unmix. VASP then calculated the cells in r²SCAN at one k-point, without spin. A cell counts as relaxed if no force is over 0.15 eV/Å. A learned potential proposes how the ions follow a strain, and directions in which it slides are pinned. That can leave one cell's modulus a fifth too high. The moduli are Voigt's averages, an upper bound. Neighbours are counted within the mean of their solid-angle shells, and their means are over the atoms. The mean bond length is over all those pairs. The check against measurements used each kind of bond's median instead, and not this mean. The formation energy is from the elements' crystals and molecules, whose runs had their own cutoff and k-meshes, with no correction.", "check_against_measurements": {"summary": "Against measurements on amorphous metals, this method's mean error, and its root-mean-square error in a change, were: density 3% high and 9% (31 cases); Young's modulus 9% low and 17% (58 cases, and 2 with no value). Over amorphous materials of all sorts, they were 1% high and 2% for 50 bond lengths, and 1% high and 13% for 53 coordination numbers. No formation energy or thermal conductivity was compared. Magnetisations were compared almost only for alloys rich in Fe, Co and Ni. The spins start parallel, so a dilute alloy can keep a moment here and really be no ferromagnet, as Co₄₅Y₅₅ did, with 0.12 T.", "properties": {"density": {"bar": "missed, with an error in a change of 9%, against a bar of 5.5% and 80% for predicting no change", "least_change_taken_as_resolved": "10%"}, "Young's modulus": {"bar": "missed, with an error in a change of 17% (20% among films), against a bar of 11% and 81% for predicting no change", "least_change_taken_as_resolved": "22%"}}}, "atoms_in_the_cell": {"Ni": 62, "Si": 13, "Zr": 25}, "density_g_per_cm3": 7.677, "youngs_modulus_gpa": null, "mean_coordination": 11.48, "mean_bond_length_angstrom": 2.678, "formation_energy_ev_per_atom": -0.446, "bulk_modulus_gpa": null, "shear_modulus_gpa": null, "failures": [], "structure_from_the_learned_potential": {"cubic_cell_side_angstrom": 11.096, "positions_angstrom": {"Ni": [[8.682, 9.721, 3.41], [0.942, 7.932, 7.412], [1.506, 1.73, 7.872], [10.649, 9.835, 10.786], [2.889, 1.326, 5.871], [3.789, 10.216, 4.77], [5.213, 8.518, 6.147], [3.414, 3.298, 0.001], [0.49, 1.254, 5.68], [1.842, 9.046, 3.537], [3.952, 7.712, 8.236], [3.641, 2.972, 4.175], [5.367, 3.824, 5.797], [10.87, 4.529, 10.991], [7.776, 1.631, 9.806], [7.701, 8.141, 5.401], [7.88, 7.159, 3.185], [7.259, 3.923, 10.252], [3.247, 9.018, 10.178], [9.98, 8.329, 8.804], [3.705, 9.706, 2.179], [4.57, 2.145, 7.549], [4.816, 5.94, 6.914], [7.348, 0.775, 3.438], [2.396, 5.731, 7.365], [6.75, 10.082, 6.849], [10.173, 2.068, 7.499], [9.976, 0.921, 9.775], [10.787, 7.21, 11.067], [3.912, 7.53, 3.166], [7.383, 5.329, 6.425], [1.851, 2.934, 1.958], [2.295, 6.77, 9.596], [9.83, 2.943, 5.321], [9.561, 3.4, 9.274], [10.899, 9.126, 2.107], [6.585, 6.316, 10.67], [7.023, 4.758, 2.977], [1.453, 10.514, 1.104], [8.665, 2.881, 2.974], [0.808, 5.298, 1.887], [9.397, 6.873, 6.848], [5.005, 0.562, 2.774], [0.001, 10.645, 3.874], [10.343, 6.869, 2.513], [5.402, 2.34, 9.905], [1.69, 11.017, 9.768], [9.556, 4.489, 7.015], [7.137, 10.503, 1.509], [8.404, 0.505, 7.726], [4.13, 6.416, 0.187], [6.079, 0.05, 10.615], [5.38, 9.509, 8.934], [5.915, 2.787, 3.438], [0.732, 3.782, 6.895], [8.221, 5.414, 8.726], [9.228, 2.707, 0.354], [1.325, 6.506, 3.887], [3.37, 5.31, 5.023], [5.528, 4.357, 0.831], [10.915, 1.864, 3.467], [2.024, 3.967, 9.046]], "Si": [[3.124, 3.634, 6.642], [1.067, 8.669, 9.58], [5.985, 6.466, 1.851], [10.62, 3.444, 1.989], [3.18, 1.951, 9.28], [8.862, 9.246, 7.002], [4.168, 2.55, 1.967], [6.072, 0.58, 8.373], [1.579, 10.305, 5.568], [7.52, 3.279, 4.936], [0.467, 6.051, 6.057], [8.618, 7.115, 10.034], [2.025, 5.11, 11.054]], "Zr": [[8.162, 10.058, 9.705], [6.818, 2.083, 1.129], [3.386, 10.462, 7.724], [4.626, 4.847, 9.2], [5.552, 1.037, 5.454], [3.746, 0.35, 0.306], [2.302, 0.724, 3.267], [1.207, 3.827, 4.393], [10.505, 8.346, 4.832], [9.034, 0.491, 5.239], [7.317, 3.037, 7.692], [9.758, 0.42, 1.631], [8.632, 8.435, 1.23], [11.027, 5.75, 8.789], [6.057, 9.327, 3.669], [2.862, 7.774, 5.672], [5.444, 8.711, 0.343], [11.059, 10.652, 7.822], [9.324, 5.383, 4.381], [6.723, 7.45, 7.954], [0.814, 2.204, 10.712], [3.48, 5.139, 2.44], [1.933, 7.807, 1.214], [8.612, 5.225, 1.046], [5.849, 6.294, 4.675]]}}, "structure_relaxed_by_dft": {"cubic_cell_side_angstrom": 11.078, "positions_angstrom": {"Ni": [[8.614, 9.718, 3.377], [0.797, 7.934, 7.339], [1.39, 1.677, 7.964], [10.616, 9.876, 10.735], [2.858, 1.363, 5.936], [3.787, 10.202, 4.854], [5.135, 8.489, 6.225], [3.472, 3.27, 0.043], [0.488, 1.207, 5.665], [1.834, 9.036, 3.542], [4.034, 7.617, 8.384], [3.666, 3.001, 4.226], [5.412, 3.836, 5.753], [10.876, 4.6, 11.005], [7.836, 1.667, 9.78], [7.62, 8.193, 5.386], [7.939, 7.142, 3.286], [7.293, 3.981, 10.19], [3.148, 8.994, 10.217], [9.843, 8.323, 8.763], [3.689, 9.647, 2.149], [4.622, 2.222, 7.519], [4.833, 5.893, 6.934], [7.321, 0.78, 3.397], [2.362, 5.696, 7.404], [6.683, 10.085, 6.799], [10.109, 2.023, 7.426], [10.036, 0.962, 9.705], [10.685, 7.316, 11.033], [3.84, 7.496, 3.257], [7.433, 5.313, 6.293], [1.907, 2.895, 2.012], [2.258, 6.727, 9.614], [9.87, 2.906, 5.252], [9.675, 3.43, 9.233], [10.829, 9.08, 2.037], [6.568, 6.42, 10.665], [6.975, 4.796, 3.115], [1.45, 10.483, 1.133], [8.625, 2.844, 2.908], [0.906, 5.196, 1.974], [9.416, 6.895, 6.733], [4.996, 0.532, 2.742], [0.01, 10.615, 3.777], [10.333, 6.766, 2.415], [5.441, 2.359, 9.829], [1.653, 10.955, 9.747], [9.604, 4.476, 6.917], [7.086, 10.498, 1.472], [8.341, 0.488, 7.675], [4.117, 6.435, 0.207], [6.085, 0.083, 10.57], [5.371, 9.496, 8.901], [5.911, 2.796, 3.407], [0.765, 3.714, 6.948], [8.225, 5.414, 8.596], [9.251, 2.727, 0.338], [1.365, 6.488, 3.889], [3.337, 5.37, 5.056], [5.564, 4.449, 0.847], [10.95, 1.848, 3.387], [1.956, 3.988, 9.158]], "Si": [[3.155, 3.669, 6.644], [0.99, 8.606, 9.54], [6.015, 6.56, 1.913], [10.603, 3.464, 1.99], [3.177, 2.025, 9.231], [8.833, 9.251, 6.927], [4.17, 2.5, 2.001], [6.06, 0.597, 8.337], [1.546, 10.266, 5.533], [7.549, 3.2, 4.903], [0.483, 5.994, 6.034], [8.638, 6.989, 10.043], [2.081, 5.083, 0.053]], "Zr": [[8.156, 10.057, 9.683], [6.787, 2.127, 1.066], [3.414, 10.514, 7.669], [4.616, 4.826, 9.235], [5.554, 1.028, 5.424], [3.747, 0.359, 0.279], [2.358, 0.693, 3.296], [1.218, 3.787, 4.426], [10.456, 8.3, 4.688], [9.038, 0.465, 5.186], [7.352, 3.041, 7.653], [9.656, 0.401, 1.613], [8.508, 8.358, 1.259], [10.966, 5.792, 8.747], [5.987, 9.293, 3.619], [2.791, 7.77, 5.761], [5.373, 8.72, 0.295], [11.026, 10.588, 7.785], [9.4, 5.313, 4.332], [6.789, 7.414, 7.893], [0.873, 2.173, 10.818], [3.569, 5.106, 2.485], [1.864, 7.722, 1.275], [8.513, 5.148, 1.09], [5.801, 6.382, 4.715]]}}, "notes_on_the_results": {"why_null": "Values of youngs_modulus_gpa, bulk_modulus_gpa and shear_modulus_gpa that aren't known to be sound are left out."}, "run_times": ["melt and quench on the learned potential PET-MAD-S 1.6, 6 runs (100 atoms): 4,558 to 8,789 s each on 4 vCPUs (AMD EPYC, Intel Xeon).", "r²SCAN relaxation in VASP, 6 runs (100 atoms): 805 to 5,119 s each on 16 vCPUs (AMD EPYC, Intel Xeon).", "r²SCAN elastic constants in VASP, with no result: 902 s on 16 vCPUs (AMD EPYC).", "r²SCAN elastic constants in VASP, 5 runs (100 atoms): 1,167 to 1,949 s each on 16 vCPUs (AMD EPYC, Intel Xeon)."]}